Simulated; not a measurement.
{"formula": "Bi2WO4(TeO3)2", "space_group": "C2/c", "property": "dielectric response", "method": {"name": "r²SCAN perturbation theory for the field, and r²SCAN+rVV10 finite displacements for the vibrations, at 0 K", "program": "dft", "known_error": "In our tests of r²SCAN on salts of Pb or Bi, without spin–orbit coupling, the static permittivity was typically 17% from the measured one and up to 68% (12 crystals), and no electronic permittivity under 10 was compared with a measurement."}, "notes": ["The indices and the reflectance, at normal incidence, hold well below the gap and above the vibrations, and the polarisability is by Clausius and Mossotti's relation. A single permittivity is a mean over directions, and the single index and the reflectance follow from the mean electronic permittivity. The principal indices are listed lowest first, and the birefringence is their spread.", "Tensors have x along a and y in the plane of a and b, and a Born tensor is that of the atom at its site's listed position, with a row for each direction of the field. An element's sites are numbered in the structure's order.", "The listed frequencies are harmonic, at Γ and transverse, with each degenerate set given once. Stability away from Γ wasn't calculated.", "The remaining notes are on the crystal's structure and ground state.", "Without spin–orbit coupling, a wide gap in r²SCAN+rVV10 of an oxide of Bi is typically within about 10% of the measured edge of absorption.", "With spin–orbit coupling a gap in r²SCAN+rVV10 is usually too narrow, so it needn't be nearer the real one than the gap without."], "caution": "The crystal's structure or ground state is in some doubt; see the notes after the results.", "values": {"static_permittivity": 23.9, "electronic_permittivity": 5.33, "ionic_permittivity": 18.6, "refractive_index": 2.31, "principal_refractive_indices": [2.273, 2.283, 2.372], "birefringence": 0.099, "reflectance_below_the_gap": 0.157, "electronic_polarisability_Å3_per_formula_unit": 30.0, "static_permittivity_tensor": [[17.4, 0, 0.9], [0, 22.1, 0], [0.9, 0, 32.4]], "electronic_permittivity_tensor": [[5.17, 0, 0.03], [0, 5.21, 0], [0.03, 0, 5.62]], "born_charges_e": [{"site": "Bi", "mean": 5.02, "tensor": [[4.74, -0.04, -0.15], [-0.08, 5.08, -0.06], [-0.11, -0.37, 5.25]]}, {"site": "W", "mean": 6.6, "tensor": [[6.34, 0, -0.4], [0, 6.02, 0], [0.09, 0, 7.45]]}, {"site": "Te", "mean": 4.27, "tensor": [[3.99, -1.13, 0.66], [-0.93, 4.06, -0.28], [0.43, 0.21, 4.77]]}, {"site": "O1", "mean": -2.86, "tensor": [[-1.47, -0.56, -0.27], [-0.69, -2.24, 0.64], [-0.25, 0.77, -4.87]]}, {"site": "O2", "mean": -2.49, "tensor": [[-3.14, 0.16, 0.61], [0.18, -2.42, -0.98], [1.01, -0.78, -1.9]]}, {"site": "O3", "mean": -2.41, "tensor": [[-3.14, -1.33, 0.25], [-1.67, -2.59, -0.11], [0.03, -0.22, -1.48]]}, {"site": "O4", "mean": -2.42, "tensor": [[-1.97, -0.77, -0.54], [-0.89, -2.1, -0.35], [-1.18, -0.71, -3.18]]}, {"site": "O5", "mean": -2.43, "tensor": [[-2.17, 0.32, -0.37], [-0.17, -2.81, 1.11], [0.02, 1.13, -2.31]]}], "infrared_active_frequencies_cm-1": [43, 46, 77, 85, 101, 102, 114, 115, 133, 137, 146, 148, 155, 172, 186, 226, 232, 243, 246, 277, 281, 295, 302, 334, 335, 363, 375, 392, 433, 448, 473, 473, 547, 588, 589, 627, 629, 690, 719, 733, 771, 889], "permittivity_that_each_adds": [1.24, 0.04, 0.92, 2.2, 1.95, 0.31, 0.25, 0.87, 2.45, 0.7, 0.15, 0.57, 0.0, 0.32, 0.19, 0.0, 1.01, 0.3, 0.05, 0.47, 0.03, 0.87, 0.04, 0.65, 0.22, 0.01, 0.15, 0.09, 0.13, 0.09, 0.06, 0.07, 1.11, 0.3, 0.26, 0.0, 0.08, 0.17, 0.09, 0.01, 0.16, 0.02], "other_optical_frequencies_cm-1": [58, 67, 79, 79, 89, 92, 96, 119, 121, 128, 140, 141, 146, 161, 170, 180, 190, 198, 224, 225, 264, 268, 283, 291, 292, 309, 311, 335, 371, 393, 397, 413, 422, 451, 457, 574, 576, 644, 647, 691, 726, 742, 747, 783, 892], "highest_polar_longitudinal_frequency_cm-1": 899}, "structure": {"cell": {"a": 12.478, "b": 5.584, "c": 12.224, "beta": 91.19}, "sites": [["Bi", "8f", 0.0921, 0.2443, 0.0463], ["W", "4e", 0, 0.8142, 0.25], ["Te", "8f", 0.1928, 0.2682, 0.3581], ["O", "8f", 0.0021, 0.0961, 0.8998], ["O", "8f", 0.0761, 0.3942, 0.4383], ["O", "8f", 0.1101, 0.3849, 0.7409], ["O", "8f", 0.1156, 0.1096, 0.2453], ["O", "8f", 0.2186, -0.0024, 0.4499]], "relaxed_in": "r²SCAN+rVV10", "starting_structure": "a calculated one from the Materials Project"}, "ground_state": {"method": "r²SCAN+rVV10", "program": "dft", "energy_above_hull_meV_per_atom": 0, "magnetic_order": "none"}, "notes_on_the_results": {"notes": ["Light that passes straight through the layers has indices of 2.283 and 2.371, which differ by 0.088.", "For a field straight across the layers the static permittivity is 17.4. Of the 18.6 that the ions add to the mean permittivity, 2.45 comes from the vibration at 133 cm⁻¹ (kinetic energy 43% O, 27% Te and 27% Bi), 2.20 from that at 85 cm⁻¹ (50% Bi, 19% W, 18% O and 13% Te) and 1.95 from that at 101 cm⁻¹ (52% O, 31% Bi and 15% W). The lowest vibration that adds 0.1 or more is at 43 cm⁻¹ (64% Bi, 18% Te and 15% O), and adds 1.24. The polar vibrations' mean frequency, weighted by what each adds and taken over inverse squares, is 104 cm⁻¹.", "The lowest optical vibration's kinetic energy is 64% Bi, 18% Te and 15% O, and the highest one's 98% O.", "The structure's symmetry forbids piezoelectricity.", "The remaining notes are on the crystal's structure and ground state.", "The ground state's band edges weren't searched for again with spin–orbit coupling, so its gap with that may be too wide."]}, "run_times": {"this_property": ["r²SCAN+rVV10 finite-difference Γ-point phonons with their ground state (30 atoms, 24 k-points): 11 min on 16 vCPUs (Intel Xeon).", "r²SCAN DFPT permittivity and Born charges with their ground state (30 atoms, 24 k-points, further k-points of its own for the field's response): 24 s on 16 vCPUs (AMD EPYC).", "Together these used 2.9 vCPU-hours."]}}